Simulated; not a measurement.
{"formula": "LuCoGe2", "space_group": "Cmcm", "property": "plasma frequency and Fermi velocity", "method": {"name": "r²SCAN", "program": "The DFT code and BoltzTraP2 26.3.1", "known_error": "In our tests on 28 metals, its plasma frequencies missed the measured ones by 13% in the median and were mostly too high, most of all in the magnets Fe and FeSn, at 1.7 and 2.6 times the measured."}, "notes": ["BoltzTraP2 interpolated the bands from 292 irreducible k-points. The sums over the Fermi surface are at 300 K, without spin–orbit coupling. The plasma frequency is Drude's, unscreened. All electrons are taken to have one mean free path λ, which isn't calculated. Correlations that make electrons heavier are left out.", "The remaining notes are on the crystal's structure and ground state.", "A real form can lie above another if it is made at high pressure or temperature. DFT can also misrank two forms, as r²SCAN puts rutile above anatase, and hcp Co above bcc.", "r²SCAN puts the magnetic metals Cr, Fe and Co too low in energy beside many of their compounds, so one that has been made can seem unstable, most of all where that element is among its competing phases."], "caution": "The crystal's structure or ground state is in some doubt; see the notes after the results.", "values": {"plasma_frequency_eV": 4.8, "rms_fermi_velocity_1e5_m_per_s": 6.1, "resistivity_times_mean_free_path_1e-16_ohm_m2": 13.4, "lowest_plasma_frequency_eV": 2.68, "highest_plasma_frequency_eV": 5.97, "resistivity_times_mean_free_path_along_best_axis_1e-16_ohm_m2": 8.95, "resistivity_times_mean_free_path_along_worst_axis_1e-16_ohm_m2": 39.9}, "structure": {"cell": {"a": 4.035, "b": 16.531, "c": 4.052}, "sites": [["Lu", "4c", 0, 0.1114, 0.25], ["Co", "4c", 0, 0.3213, 0.25], ["Ge", "4c", 0, 0.4557, 0.25], ["Ge", "4c", 0, 0.7493, 0.25]], "relaxed_in": "r²SCAN", "starting_structure": "a calculated one from the Materials Project"}, "ground_state": {"method": "r²SCAN", "program": "dft", "energy_above_hull_meV_per_atom": 51, "magnetic_order": "none"}, "notes_on_the_results": {"notes": ["The plasma frequency is 5.97 eV along c, 5.13 along a and 2.68 along b, with a root mean square of 4.80. On their own k-mesh, these sums have 0.40 states per eV and atom at the Fermi level.", "The resistivity times λ is 8.95 × 10⁻¹⁶ Ω m² along c, 11.5 along a and 39.9 along b, with a harmonic mean of 13.4.", "The remaining notes are on the crystal's structure and ground state.", "Another structure of this formula, one built by analogy with a form of LuNiGe₂, in space group Immm, lies 41 meV per atom below the crystal."]}, "run_times": {"this_property": ["r²SCAN single point with band energies (8 atoms, 320 k-points, bands at 112 k-points): 24 s on 4 vCPUs (AMD EPYC).", "r²SCAN single point with band energies, 2 runs (8 atoms, 320 k-points): 12 s (bands at 292 k-points) and 14 s (bands at 320 k-points) on 16 vCPUs (AMD EPYC).", "BoltzTraP2, band interpolation and Boltzmann transport, 2 runs (8 atoms, 5 bands): 4 s (112 irreducible k-points) and 4 s (292 irreducible k-points) on 4 vCPUs (AMD EPYC).", "Together these used 9.1 vCPU-minutes."]}}